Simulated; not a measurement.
{"formula": "Cs5Tl2Br12", "space_group": "P-1", "property": "orbital make-up of the electronic states", "method": {"name": "r²SCAN+rVV10, with Löwdin's projections of the states", "program": "our DFT code", "known_error": "In our tests on 61 crystals, our DFT code and VASP agreed within 0.05 eV on a centre and 1 point on a share nine times in ten, but another choice of orbitals often changes a share by 10 to 60% of itself, and typically moves a centre by 0.1 eV, or by 0.3 for an early metal's d and 0.7 for a metal's p."}, "notes": ["Our DFT code projects the states on free atoms' orbitals, made orthogonal by Löwdin's method, and our own script averages over energy, so counts and shares are approximate.", "A shell's centre is the mean energy of the middle 80% of its filled states, over all its element's atoms, and its marks are the means around their 10% and 90% points. Its count includes its share of the bonds, so a formally empty shell has one too.", "Energies are from the valence-band top, and states are counted down to −17 eV. A shell may have gaps between its marks, so its centre is a mean and needn't be a level. Weight in a distant band can pull a mark far out, and the centre too.", "The shares of the highest filled and the lowest empty state are means over any states that are degenerate with them. Those within 0.3 eV can differ, since a flatter band nearby can outweigh that state.", "The rest of the states lies in shells that aren't named, such as most elements' outer s, or in no orbital, as between the atoms. Most metals' empty p shells aren't projected on, so their neighbours' counts and shares take in part of that weight.", "The empty d shell of Cs isn't projected on, so the other atoms' shares take in part of that weight.", "These states are calculated without spin–orbit coupling, which would split Br 4p, Cs 5p and Tl 6p.", "The remaining notes are on the crystal's structure and ground state.", "Where the moments lie on non-metals, the gap in r²SCAN+rVV10 can be far narrower than a hybrid functional's.", "r²SCAN+rVV10 can choose the wrong magnetic order, or give one to a crystal that really has none."], "caution": "The crystal's structure or ground state is in some doubt; see the notes after the results.", "values": {"filled_shells": {"Cs 5p": {"electrons_per_atom": 6.0, "centre_eV": -7.1, "lower_mark_eV": -7.3, "upper_mark_eV": -7.0}, "Tl 6s": {"electrons_per_atom": 1.1, "centre_eV": -6.64, "lower_mark_eV": -12.6, "upper_mark_eV": -6.1}, "Tl 6p": {"electrons_per_atom": 1.4, "centre_eV": null, "lower_mark_eV": null, "upper_mark_eV": -2.5}, "Br 4p": {"electrons_per_atom": 5.5, "centre_eV": -1.66, "lower_mark_eV": -3.4, "upper_mark_eV": -0.4}}, "shares_within_0.3_eV_of_the_valence_band_top_percent": {"Br 4p": 97, "the rest": 3}, "shares_within_0.3_eV_of_the_conduction_band_bottom_percent": {"Br 4p": 93, "Tl 6s": 2, "the rest": 4}, "shares_of_the_highest_filled_state_percent": {"Br 4p": 97, "the rest": 2}, "shares_of_the_lowest_empty_state_percent": {"Br 4p": 92, "Tl 6s": 3, "the rest": 5}, "other_spins_edge_below_the_valence_band_top_eV": 0.21, "other_spins_edge_above_the_conduction_band_bottom_eV": 0.46, "top_and_bottom_have_opposite_spins": true}, "structure": {"cell": {"a": 10.472, "b": 9.54, "c": 10.2, "alpha": 66.55, "beta": 74.63, "gamma": 58.86}, "sites": [["Cs", "1a", 0, 0, 0], ["Cs", "2i", 0.2818, 0.1972, 0.4182], ["Cs", "2i", 0.3661, 0.2946, 0.8907], ["Tl", "2i", 0.2348, 0.73, 0.3977], ["Br", "2i", 0.0626, 0.06, 0.2956], ["Br", "2i", 0.0555, 0.5627, 0.0672], ["Br", "2i", 0.1219, 0.5417, 0.59], ["Br", "2i", 0.3243, 0.6073, 0.1836], ["Br", "2i", 0.3807, 0.9637, 0.8059], ["Br", "2i", 0.4397, 0.7247, 0.4998]], "relaxed_in": "r²SCAN+rVV10", "starting_structure": "a calculated one from the Alexandria database"}, "ground_state": {"method": "r²SCAN+rVV10", "program": "our DFT code", "energy_above_hull_meV_per_atom": 109, "magnetic_order": "ferromagnetic", "kind_of_order_is_decided_in_this_method": false}, "notes_on_the_results": {"notes": ["Part of Tl 6p lies far down, among the s bands, which pull its lower mark down to −14.7 eV, and can pull its centre too, which comes out at −6.16 eV, so neither is given as a value.", "The highest energy at which Cs 5p holds most of the states is −6.90 eV, and the next band begins 0.55 eV above that.", "The remaining notes are on the crystal's structure and ground state.", "The crystal's relaxation moved far from the starting structure.", "The magnetic order is undecided, since the lowest states are too close to rank with confidence.", "The gap depends on the order: in r²SCAN+rVV10 and on the same k-points, another state, with opposed spins and no net moment, has a gap that is 0.08 eV wider."]}, "run_times": {"this_property": ["Our DFT code, r²SCAN+rVV10 single point with density of states (19 atoms, 36 k-points, 294-point k-mesh for the density of states, spin-polarised): 4.1 min on 16 vCPUs (Intel Xeon)."]}}